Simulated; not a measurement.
{"formula": "K3Nd2SbTe6", "space_group": "C2/m", "property": "refractive index and optical absorption", "method": {"name": "r²SCAN+rVV10 by independent particles, moved to HSE06's gap, without excitons, local fields, phonons or spin–orbit coupling", "program": "our DFT code", "known_error": "We have no test with 4f electrons held in the core, and in our tests on 54 other crystals with direct gaps over 1.2 eV, it missed the refractive index measured below the gap by 3% on average."}, "notes": ["If p, d or f levels of Sb and Te form a band edge, spin–orbit coupling mixes them, which can shrink the spread between polarisations. The 4f electrons of Nd are held in the core, so every transition from or to them is missing, and the real crystal can absorb light below these onsets.", "The onsets share the error of HSE06's gap. In our tests on six semiconductors with 4f electrons in the core, HSE06's gap was narrower than the measured one, mostly an edge of absorption, by 0.35 eV on average and by up to 0.6.", "Coordinates of k are in the reciprocal axes of the conventional cell.", "The remaining notes are on the crystal's structure and ground state.", "Nd is calculated as trivalent, with its 4f electrons held in the core, so their moment and levels are left out. Its PAW file is pslibrary's, regenerated with an added f projector that was set by agreement with VASP.", "The gap in r²SCAN+rVV10 is usually too narrow, but the 4f levels that are left out, above all Pr's and Tb's, can really lie inside a wide gap, and make the real one narrower still.", "With spin–orbit coupling a gap in r²SCAN+rVV10 is usually too narrow, so it needn't be nearer the real one than the gap without.", "The ground state's values with spin–orbit coupling are our DFT code's without it, plus the changes that VASP finds in r²SCAN, since our DFT code can't add it with our PAW files that hold 4f electrons in the core."], "caution": "Some of these results are doubtful; see the notes after them.", "structure": {"cell": {"a": 7.892, "b": 13.669, "c": 8.512, "beta": 108.03}, "sites": [["K", "2a", 0, 0, 0], ["K", "4g", 0, 0.3314, 0], ["Nd", "4h", 0, 0.1663, 0.5], ["Sb", "2d", 0, 0.5, 0.5], ["Te", "4i", 0.2472, 0, 0.7148], ["Te", "8j", 0.2337, 0.3376, 0.7143]], "relaxed_in": "r²SCAN+rVV10", "starting_structure": "a calculated one from the Alexandria database"}, "values": {"refractive_index_at_long_wavelengths": 2.8, "electronic_permittivity": 7.81, "refractive_index_at_589_nm": 3.37, "refractive_index_at_589_nm_by_polarisation": {"perpendicular to the ab plane": 2.93, "along a": 3.57, "along b": 3.58}, "birefringence_at_long_wavelengths": 0.286, "birefringence_at_589_nm": 0.647, "abbe_number": null, "onset_of_direct_absorption_at_1_per_μm_eV": 2.47, "onset_above_band_gap_eV": 0.12, "onset_of_direct_absorption_at_10_per_μm_eV": 2.51, "direct_absorption_at_589_nm_per_μm": 0, "efficiency_of_an_ideal_solar_cell_0.5_μm_thick_by_direct_absorption_percent": 12.4}, "ground_state": {"method": "r²SCAN+rVV10", "program": "our DFT code", "energy_above_hull_meV_per_atom": 8, "magnetic_order_without_4f_moments": "none"}, "notes_on_the_results": {"notes": ["Every transition is moved up by 0.34 eV, which makes the least direct gap 2.47 eV, as in HSE06. The band gap in HSE06 is 2.35 eV, and without phonons nothing is absorbed between the two.", "The transition across r²SCAN+rVV10's least direct gap, at a point near k = (0, 0.53, 0), is allowed: its Kane energy 2|p|²/m is 1.66 eV, as a mean over polarisations.", "Some polarisation reaches 1 per μm at 2.47 eV, and at 2.72 eV all of them do, a spread of 0.26 eV. The first polarisation lies along b and the last perpendicular to the ab plane, 90° apart.", "Up to 9 eV, the mean ε₂, smoothed by 0.1 eV, has peaks of 11 at 2.8 eV, 14 at 3.4 eV and 8.4 at 5.2 eV.", "The mean index rises by 1.4538 from 656 to 486 nm, for an Abbe number of 1.6, which doesn't count, since the crystal absorbs at or near those wavelengths.", "Sunlight (AM1.5G) offers 8.2 mA/cm² above the band gap of 2.35 eV, of which a film 500 nm thick on a mirror, with no reflection at its front, absorbs 6.6 by direct transitions. With only the radiative loss of a perfect absorber with that gap, a film's efficiency would be 12.4%.", "Spin–orbit coupling, which is left out, narrows the least direct gap by an estimated 0.18 eV, and may move the onsets by as much.", "The remaining notes are on the crystal's structure and ground state.", "The ground state's band edges weren't searched for again with spin–orbit coupling, so its gap with that may be too wide."]}, "run_times": {"this_property": ["Our DFT code, HSE06 single point with band energies (12 atoms, 3×3×3 k-mesh, bands at 10 k-points): 8.6 min on 16 vCPUs (Intel Xeon).", "Our DFT code, r²SCAN+rVV10 single point with independent-particle optics (12 atoms, 36 k-points, 164 bands, k·p interpolation between the k-points): 1.7 min on 4 vCPUs (Intel Xeon).", "Our DFT code, r²SCAN+rVV10 single point with independent-particle optics (12 atoms, 36 k-points, 1 k-point for the optics, 36 empty bands): 61 s on 4 vCPUs (Intel Xeon).", "Together these used 2.5 vCPU-hours."]}}